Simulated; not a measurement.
{"material": "amorphous SiO₂/largely crystalline HfO₂ with an oxide layer of 50% Tm and 50% Zr", "family": "dipole layers between amorphous silica and largely crystalline hafnia", "design": {"dopant": "Tm", "codopant": "Zr", "share": 50}, "added_cations_1e14_per_cm2": {"Tm": 3.63, "Zr": 3.63}, "method": "Learned potentials made this structure. NEP89 quenched the two films, and PET-MAD relaxed them, and then, with every mass set to 25 u, melted the middle of the stack at 5000 K, held it at 3200 K for 4.5 ps, cooled it to 1400 K in 9 ps and then to 100 K, and relaxed it. r²SCAN in our DFT code at 500 eV (PAW, Γ point, dipole correction) then relaxed it for up to 12 steps, towards 0.12 eV/Å. Atoms tagged 0 stayed where the potentials put them, and those tagged 2 moved as one body. The undoped stacks' and crystalline oxides' values were calculated beforehand in our DFT code, with the same PAW files. A threshold shift is the vacuum step of a blank, which is the same stack with a layer of HfO₂, less this stack's. The learned potential is poor for open 4f shells, so it melted Lu in place of Tm, and only the DFT relaxation tells the two apart. There Tm is trivalent, with its 4f electrons held in the core, so their levels are left out of the gap.", "check_against_measurements": "This method missed its check: for six elements, differences between mean shifts were 0.32 V off, where 0.25 was allowed and predicting no change gives 0.44. That supports a large change's direction, and not its size. The other quantities are unchecked. No measured shift was compared for Tm. No measured shift was compared for Zr.", "limits": "There is no silicon channel, gate metal or fixed charge, and the layer was put at the interface by hand. The potentials have no explicit long-range electrostatics. PET-MAD's energies favour large dipoles more than r²SCAN's do, so it probably exaggerates differences between layers. The slab's free faces can set its gap. The melt's height is fixed by an assumed volume for each oxide, which the added thickness mostly repeats.", "note": "This is one small glass. Its step scatters from glass to glass by 0.6 to 1.2 V, depending on the layer, so only the mean of many is a prediction. A state's shares are as our DFT code divides it among the atoms, and another division would give other shares.", "caution": "Some of these results are doubtful; see the notes after them.", "zero_of_the_shifts": "The blank only adds HfO₂ to HfO₂, which should shift nothing, yet its vacuum step lies 0.26 ± 0.05 V from that of the stack with no layer, for an unknown cause. So the zero of these shifts is unsure by about that much, and those from the blank were mostly more negative than the measured ones. This layer's mean shift is negative from the blank and positive from the stack with no layer, so the calculation doesn't show which way it moves a threshold.", "threshold_shift_of_all_cells_V": {"mean": -0.135, "standard_error": 0.071, "cells": 128, "mean_from_the_stack_with_no_layer": 0.13}, "r2SCAN": {"vacuum_step_hafnia_less_silica_eV": -0.16, "slab_gap_eV": 3.783, "highest_filled_state_shares": {"O": 0.95, "Si": 0.0, "Hf": 0.05, "Tm": 0.0, "Zr": 0.0}, "lowest_empty_state_shares": {"O": 0.51, "Si": 0.03, "Hf": 0.27, "Tm": 0.06, "Zr": 0.13}, "threshold_shift_V": -1.135, "largest_force_left_eV_per_angstrom": 0.094, "dopants": {"Tm": {"effective_coordination_number": 5.08, "oxygen_bond_angstrom": 2.199, "share_of_its_oxygens_on_Si": 0.67, "share_of_its_oxygens_on_Hf": 0.29}, "Zr": {"effective_coordination_number": 5.48, "oxygen_bond_angstrom": 2.092, "share_of_its_oxygens_on_Si": 0.39, "share_of_its_oxygens_on_Hf": 0.44}}, "Si_O_Si_bridges": 41, "oxygens_on_one_Si": 14, "O_O_bonds": 0}, "structure_from_the_learned_potentials": {"cell_angstrom": [10.5, 10.5, 29.0], "elements": "O O Si O O O O Si O O O Si O O O Si O Si Si O O O O O O O Si O Si Si O O O Si O O Si O Si O Si O O O O Si O O Si O Si O O O O Si O O Si O O Si Si O O Si Si O Si Si O O O O Hf O O O O O O O O O Hf Hf O Hf Hf O O Hf O Hf O O O Hf O Hf Hf O O O O O O Hf Hf O O O Hf Hf O O Hf O Hf O O Hf O O O Hf O O O O Hf Hf O Hf O O O Hf O O O O Hf Hf O O O O Tm O Tm O O Zr O Zr O O Tm O O Zr O Tm Zr O", "tags": "1000100110000110010010110010011010101111100110011111001110000100111100112212111222122212111221121121212122212211121212112222122111122211211121211111111111111111111111", "positions_angstrom": [[6.45, 9.078, 9.913], [10.329, 9.98, 5.398], [3.38, 1.358, 6.102], [6.757, 5.049, 8.295], [0.699, 9.448, 9.924], [6.169, 8.656, 5.598], [4.841, 9.188, 7.78], [5.022, 4.678, 14.394], [7.917, 3.095, 12.833], [3.032, 5.545, 5.173], [8.821, 7.913, 5.474], [7.364, 7.682, 6.142], [7.902, 3.769, 6.326], [8.49, 7.373, 10.208], [3.204, 2.192, 10.379], [0.332, 0.782, 6.217], [10.494, 8.426, 7.507], [4.205, 2.082, 9.094], [10.331, 9.633, 8.596], [9.469, 2.91, 8.322], [9.262, 4.049, 10.697], [4.723, 3.605, 8.922], [4.994, 5.863, 10.295], [5.295, 0.892, 9.375], [10.488, 4.592, 6.618], [1.016, 7.548, 5.208], [10.249, 3.505, 9.584], [3.54, 8.05, 5.836], [9.413, 3.357, 6.762], [4.519, 6.356, 11.796], [3.719, 4.532, 15.346], [0.295, 0.471, 7.82], [0.638, 2.358, 10.276], [10.304, 8.426, 5.876], [5.351, 7.614, 12.296], [1.853, 0.997, 5.781], [1.53, 1.684, 14.001], [6.671, 3.939, 10.705], [4.286, 0.219, 14.046], [4.68, 5.124, 12.868], [1.906, 2.667, 11.219], [9.912, 2.078, 5.894], [6.963, 6.157, 5.838], [8.104, 5.694, 12.19], [0.788, 4.671, 9.088], [3.625, 4.202, 5.939], [1.872, 6.428, 7.339], [0.361, 0.701, 14.503], [7.816, 8.438, 9.179], [3.848, 9.411, 10.324], [5.79, 4.65, 9.556], [5.346, 0.52, 15.272], [3.558, 1.579, 7.708], [3.666, 2.724, 5.25], [6.129, 5.597, 15.104], [5.001, 9.768, 9.297], [5.362, 0.445, 12.83], [4.324, 0.111, 5.634], [2.386, 6.914, 5.855], [5.187, 4.408, 6.307], [7.48, 7.823, 7.741], [9.067, 6.913, 11.698], [4.714, 9.126, 6.179], [2.556, 3.998, 7.163], [7.969, 9.682, 18.144], [1.562, 5.771, 12.249], [7.968, 4.17, 11.647], [0.923, 8.913, 13.028], [6.7, 4.818, 6.684], [1.29, 4.928, 7.575], [0.139, 6.399, 11.697], [8.754, 9.731, 8.999], [6.381, 5.719, 23.762], [1.131, 8.473, 22.002], [2.061, 3.232, 18.694], [1.122, 5.745, 21.81], [1.846, 4.205, 11.771], [6.338, 1.775, 20.142], [5.153, 6.773, 18.187], [4.635, 8.475, 21.99], [4.633, 0.5, 21.805], [6.381, 0.469, 23.758], [2.256, 2.795, 16.776], [2.878, 5.72, 23.756], [9.883, 9.593, 22.299], [8.129, 1.756, 23.395], [2.746, 4.514, 20.178], [8.13, 7.005, 23.392], [1.2, 0.209, 19.418], [3.006, 7.003, 19.613], [0.314, 8.37, 15.526], [4.631, 1.758, 23.389], [4.629, 3.224, 22.0], [4.739, 0.482, 19.641], [4.55, 3.916, 18.21], [9.88, 8.158, 23.827], [4.799, 9.714, 17.98], [7.988, 0.407, 19.773], [6.378, 8.16, 23.814], [4.528, 5.485, 19.609], [4.63, 7.01, 23.384], [10.392, 0.248, 17.461], [6.378, 2.91, 23.823], [8.305, 2.083, 18.523], [1.126, 3.221, 21.999], [9.878, 5.716, 23.762], [8.137, 8.47, 22.002], [9.565, 1.976, 17.015], [9.876, 4.34, 22.292], [9.877, 2.908, 23.82], [6.372, 9.764, 20.211], [0.482, 2.13, 18.95], [9.383, 5.318, 18.041], [2.877, 4.341, 22.292], [9.885, 10.035, 20.123], [2.884, 8.159, 23.813], [6.588, 6.554, 16.745], [9.884, 0.467, 23.771], [6.475, 3.167, 18.711], [1.503, 9.095, 18.163], [2.878, 2.909, 23.819], [2.884, 9.592, 22.288], [8.136, 0.494, 21.814], [4.632, 5.745, 21.807], [7.459, 4.757, 17.798], [1.129, 1.756, 23.391], [2.885, 0.468, 23.756], [8.525, 9.483, 15.709], [3.027, 1.568, 19.244], [6.118, 8.334, 16.066], [6.593, 10.078, 16.708], [6.381, 4.341, 22.294], [8.127, 3.216, 21.999], [1.128, 7.007, 23.391], [8.57, 6.927, 16.952], [10.059, 4.78, 19.896], [8.128, 5.744, 21.81], [1.155, 6.156, 19.768], [3.019, 9.739, 20.117], [10.27, 7.173, 18.742], [1.126, 0.498, 21.81], [1.41, 5.175, 17.968], [6.387, 9.593, 22.288], [3.379, 8.308, 18.114], [10.025, 3.937, 16.693], [3.446, 9.373, 13.807], [8.019, 0.113, 13.209], [1.599, 6.047, 13.884], [6.62, 9.218, 12.192], [1.15, 3.186, 14.253], [2.059, 9.686, 11.398], [8.687, 8.177, 12.651], [3.118, 1.344, 14.499], [7.057, 1.731, 13.978], [7.975, 1.639, 15.751], [2.034, 8.002, 14.569], [1.797, 1.438, 12.34], [5.661, 1.542, 17.675], [1.59, 4.579, 15.733], [2.861, 6.667, 11.728], [5.55, 3.112, 14.459], [9.653, 9.563, 14.063], [6.204, 4.547, 20.179], [4.279, 2.503, 16.255], [9.828, 8.763, 17.35], [2.964, 7.634, 16.273]]}, "structure_after_r2SCAN": {"cell_angstrom": [10.5, 10.5, 29.0], "elements": "O O Si O O O O Si O O O Si O O O Si O Si Si O O O O O O O Si O Si Si O O O Si O O Si O Si O Si O O O O Si O O Si O Si O O O O Si O O Si O O Si Si O O Si Si O Si Si O O O O Hf O O O O O O O O O Hf Hf O Hf Hf O O Hf O Hf O O O Hf O Hf Hf O O O O O O Hf Hf O O O Hf Hf O O Hf O Hf O O Hf O O O Hf O O O O Hf Hf O Hf O O O Hf O O O O Hf Hf O O O O Tm O Tm O O Zr O Zr O O Tm O O Zr O Tm Zr O", "tags": "1000100110000110010010110010011010101111100110011111001110000100111100112212111222122212111221121121212122212211121212112222122111122211211121211111111111111111111111", "positions_angstrom": [[6.474, 9.018, 9.909], [10.329, 9.98, 5.398], [3.38, 1.358, 6.102], [6.757, 5.049, 8.295], [0.735, 9.408, 9.883], [6.169, 8.656, 5.598], [4.841, 9.188, 7.78], [4.936, 4.46, 14.281], [7.879, 2.968, 12.814], [3.032, 5.545, 5.173], [8.821, 7.913, 5.474], [7.364, 7.682, 6.142], [7.902, 3.769, 6.326], [8.517, 7.278, 10.13], [3.314, 2.09, 10.409], [0.332, 0.782, 6.217], [10.494, 8.426, 7.507], [4.26, 2.056, 9.081], [10.331, 9.633, 8.596], [9.469, 2.91, 8.322], [9.362, 3.802, 10.779], [4.723, 3.605, 8.922], [5.053, 5.816, 10.28], [5.371, 0.874, 9.31], [10.488, 4.592, 6.618], [1.016, 7.548, 5.208], [10.311, 3.435, 9.567], [3.54, 8.05, 5.836], [9.413, 3.357, 6.762], [4.48, 6.202, 11.767], [3.626, 4.368, 15.217], [0.295, 0.471, 7.82], [0.785, 2.258, 10.066], [10.304, 8.426, 5.876], [5.269, 7.441, 12.355], [1.853, 0.997, 5.781], [1.448, 1.571, 13.891], [6.735, 3.81, 10.622], [4.203, 0.126, 13.9], [4.594, 4.895, 12.743], [1.947, 2.545, 11.139], [9.912, 2.078, 5.894], [6.963, 6.157, 5.838], [8.108, 5.554, 12.09], [0.773, 4.673, 9.083], [3.625, 4.202, 5.939], [1.872, 6.428, 7.339], [0.257, 0.642, 14.468], [7.844, 8.403, 9.179], [3.928, 9.382, 10.313], [5.83, 4.601, 9.552], [5.255, 0.298, 15.128], [3.558, 1.579, 7.708], [3.666, 2.724, 5.25], [6.083, 5.391, 14.908], [5.062, 9.754, 9.286], [5.297, 0.383, 12.701], [4.324, 0.111, 5.634], [2.386, 6.914, 5.855], [5.187, 4.408, 6.307], [7.48, 7.823, 7.741], [9.059, 6.783, 11.62], [4.714, 9.126, 6.179], [2.556, 3.998, 7.163], [7.993, 9.418, 17.916], [1.541, 5.64, 12.136], [8.002, 4.01, 11.614], [0.86, 8.815, 12.905], [6.7, 4.818, 6.684], [1.29, 4.928, 7.575], [0.123, 6.267, 11.582], [8.763, 9.712, 9.023], [6.429, 5.482, 23.43], [1.178, 8.236, 21.669], [1.642, 3.096, 18.616], [1.17, 5.509, 21.478], [1.84, 4.084, 11.664], [6.378, 1.604, 19.888], [5.188, 6.613, 17.904], [4.682, 8.238, 21.658], [4.681, 0.263, 21.472], [6.429, 0.232, 23.425], [2.094, 2.709, 16.711], [2.926, 5.484, 23.424], [9.931, 9.356, 21.967], [8.177, 1.519, 23.062], [2.804, 4.267, 19.83], [8.177, 6.768, 23.06], [1.2, -0.092, 19.134], [3.105, 6.743, 19.42], [0.322, 8.18, 15.376], [4.678, 1.521, 23.056], [4.677, 2.987, 21.667], [4.735, 0.361, 19.324], [4.734, 3.757, 17.839], [9.928, 7.921, 23.494], [4.839, 9.503, 17.715], [8.003, 0.199, 19.486], [6.426, 7.924, 23.481], [4.58, 5.227, 19.284], [4.678, 6.773, 23.051], [10.621, -0.104, 17.212], [6.426, 2.674, 23.491], [8.301, 1.78, 18.154], [1.174, 2.984, 21.666], [9.926, 5.479, 23.43], [8.184, 8.233, 21.669], [9.655, 1.594, 16.715], [9.924, 4.103, 21.96], [9.925, 2.672, 23.487], [6.365, 9.596, 19.884], [0.268, 1.731, 18.768], [9.397, 5.086, 17.811], [2.925, 4.104, 21.96], [9.89, 9.737, 19.818], [2.932, 7.923, 23.481], [6.656, 6.375, 16.48], [9.932, 0.231, 23.438], [6.555, 2.943, 18.42], [1.387, 8.468, 18.177], [2.926, 2.673, 23.486], [2.931, 9.356, 21.956], [8.184, 0.258, 21.482], [4.68, 5.508, 21.474], [7.493, 4.595, 17.55], [1.177, 1.52, 23.058], [2.933, 0.232, 23.423], [8.576, 9.304, 15.578], [2.892, 1.429, 18.951], [6.232, 8.146, 15.748], [6.61, 9.892, 16.485], [6.428, 4.105, 21.961], [8.175, 2.98, 21.667], [1.175, 6.77, 23.058], [8.694, 6.654, 16.598], [10.38, 4.379, 19.546], [8.176, 5.508, 21.478], [1.161, 6.174, 19.481], [3.09, 9.518, 19.742], [9.928, 6.895, 18.765], [1.174, 0.261, 21.478], [1.302, 5.218, 17.661], [6.435, 9.356, 21.956], [3.47, 8.078, 17.958], [10.033, 3.579, 16.562], [3.347, 9.314, 13.544], [7.951, -0.059, 13.109], [1.565, 5.91, 13.755], [6.536, 9.049, 12.196], [1.085, 3.081, 14.064], [2.112, 9.596, 11.377], [8.642, 8.015, 12.585], [3.017, 1.212, 14.409], [6.958, 1.562, 13.854], [7.883, 1.329, 15.592], [2.007, 7.875, 14.42], [1.728, 1.309, 12.237], [5.621, 1.309, 17.493], [1.514, 4.457, 15.576], [2.837, 6.536, 11.616], [5.442, 2.902, 14.39], [9.62, 9.408, 13.936], [6.27, 4.328, 19.871], [4.132, 2.347, 16.232], [9.806, 8.459, 17.247], [3.03, 7.617, 16.056]]}, "notes_on_the_results": {"known_limit": "Where our DFT code holds a lanthanide's 4f shell in the core, it uses pslibrary's PAW files with an added f projector. That projector was set by agreement with VASP, so a repeat in VASP isn't wholly independent. "}, "run_times": ["melt and quench of 2 cells with the learned potential PET-MAD, 64 runs (166 atoms): 2,627 to 6,850 s each on 4 vCPUs (AMD EPYC, Intel Xeon).", "r²SCAN relaxation in our DFT code, 128 runs (166 atoms): 137 to 1,995 s each on 16 vCPUs (AMD EPYC, Intel Xeon).", "HSE06 single point in our DFT code, 4 runs (166 atoms): 693 to 1,357 s each on 16 vCPUs (AMD EPYC, Intel Xeon)."]}